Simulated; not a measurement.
{"formula": "TiTa2Sn", "space_group": "P4/mmm", "property": "orbital make-up of the electronic states", "method": {"name": "r²SCAN, with Löwdin's projections of the states", "program": "our DFT code", "known_error": "In our tests on 61 crystals, our DFT code and VASP agreed within 0.05 eV on a centre and 1 point on a share nine times in ten, but another choice of orbitals often changes a share by 10 to 60% of itself, and typically moves a centre by 0.1 eV, or by 0.3 for an early metal's d and 0.7 for a metal's p."}, "notes": ["Our DFT code projects the states on free atoms' orbitals, made orthogonal by Löwdin's method, and our own script averages over energy, so counts and shares are approximate.", "A shell's centre is the mean energy of the middle 80% of its filled states, over all its element's atoms, and its marks are the means around their 10% and 90% points. Its count includes its share of the bonds, so a formally empty shell has one too.", "Energies are from the Fermi level, and states are counted down to −17 eV. A shell may have gaps between its marks, so its centre is a mean and needn't be a level. Weight in a distant band can pull a mark far out, and the centre too.", "Densities of states are of both spins, and are converged to about 5%, except beside narrow peaks and in dips. Those at the Fermi level are averaged over about 0.1 eV, so beside a steep edge they take in its tail.", "The rest of the states lies in shells that aren't named, such as most elements' outer s, or in no orbital, as between the atoms. Most metals' empty p shells aren't projected on, so their neighbours' counts and shares take in part of that weight.", "These states are calculated without spin–orbit coupling, which would split Sn 5p and Ta 5d."], "structure": {"cell": {"a": 4.001, "c": 4.563}, "sites": [["Ti", "1a", 0, 0, 0], ["Ta", "2e", 0, 0.5, 0.5], ["Sn", "1c", 0.5, 0.5, 0]], "relaxed_in": "r²SCAN", "starting_structure": "a calculated one from the Alexandria database"}, "values": {"filled_shells": {"Ti 3d": {"electrons_per_atom": 2.9, "centre_eV": -1.58, "lower_mark_eV": -4.2, "upper_mark_eV": -0.3}, "Ta 5d": {"electrons_per_atom": 4.1, "centre_eV": -2.0, "lower_mark_eV": -4.5, "upper_mark_eV": -0.5}, "Sn 5s": {"electrons_per_atom": 1.2, "centre_eV": -8.71, "lower_mark_eV": -9.8, "upper_mark_eV": -5.9}, "Sn 5p": {"electrons_per_atom": 3.1, "centre_eV": -3.62, "lower_mark_eV": -5.6, "upper_mark_eV": -1.4}}, "states_at_the_fermi_level_per_eV_per_atom": 0.72, "mean_states_per_eV_per_atom_in_ranges_from_the_fermi_level": {"−1.5 to 0 eV": 0.95, "−0.3 to 0 eV": 0.76, "0 to 0.3 eV": 0.73, "0 to 1.5 eV": 0.67}, "shares_at_the_fermi_level_percent": {"Ta 5d": 46, "Ti 3d": 41, "Sn 5p": 5, "the rest": 8}, "states_at_the_fermi_level_per_eV_per_atom_of_its_element": {"Ti 3d": 1.18, "Ta 5d": 0.66, "Sn 5s": 0.004, "Sn 5p": 0.14}}, "ground_state": {"method": "r²SCAN", "program": "our DFT code", "energy_above_hull_meV_per_atom": 70, "magnetic_order": "none"}, "notes_on_the_results": {"notes": ["Within 1.5 eV of the Fermi level the density of states, per eV and atom and averaged over about 0.1 eV, is highest (1.29) at the upper end of that range. Within 1.5 eV of the Fermi level it is lowest (0.27) at +0.70 eV."]}, "run_times": {"this_property": ["Our DFT code, r²SCAN single point with density of states (4 atoms, 648 k-points, 3,840-point k-mesh for the density of states): 26 s on 4 vCPUs (Intel Xeon)."]}}